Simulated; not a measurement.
{"formula": "K2ZrTe3", "space_group": "P2_1/c", "property": "band gap under pressure", "method": {"name": "r²SCAN+rVV10, from cells of slightly less and more volume with the shape and atoms relaxed, at 0 K", "program": "dft", "known_error": "In our tests of r²SCAN on nine mostly stiff crystals without moments, the gap's dE/d ln V was on average 1.0 eV from the measured one and its dE/dP 7 meV per GPa, though a soft crystal's error per GPa can be many times that."}, "notes": ["The slopes leave out spin–orbit coupling, which can change them."], "caution": "Some of these results are doubtful; see the notes after them.", "values": {"gap_slope_with_pressure_meV_per_GPa": null, "gap_slope_with_log_volume_eV": null, "least_direct_gap_slope_with_log_volume_eV": null, "hydrostatic_bulk_modulus_GPa": 16.1}, "structure": {"cell": {"a": 8.745, "b": 14.339, "c": 7.013, "beta": 103.71}, "sites": [["K", "4e", 0.1193, 0.1394, 0.0232], ["K", "4e", 0.3346, 0.0295, 0.6492], ["Zr", "4e", 0.2905, 0.7503, 0.3105], ["Te", "4e", 0.0656, 0.6525, 0.0124], ["Te", "4e", 0.2751, 0.5853, 0.5747], ["Te", "4e", 0.4572, 0.1895, 0.3507]], "relaxed_in": "r²SCAN+rVV10", "starting_structure": "a calculated one from the Materials Project"}, "ground_state": {"method": "r²SCAN+rVV10", "program": "dft", "energy_above_hull_meV_per_atom": 10, "band_gap_eV": 0.46, "band_gap_with_spin_orbit_eV": 0.39, "magnetic_order": "none"}, "notes_on_the_results": {"notes": ["With 2% less and more volume (steps of 0.02 in ln V), and the shape and atoms relaxed, the pressure changes by +0.34 and −0.30 GPa, which is a bulk modulus of 16.1 GPa. Each 1% of volume changes a by 0.89%, b by 0.07% and c by 0.20%, and the angles too.", "The r²SCAN+rVV10 gap changes by −23 meV when squeezed and by +12 meV when stretched. Those make no single slope. The squeezed side alone gives a dE/d ln V of 1.16 eV and the stretched side 0.61, and neither counts as a result.", "The least direct gap changes by −29 meV when squeezed and by +20 meV when stretched. Those make no single slope. The squeezed side alone gives a dE/d ln V of 1.43 eV and the stretched side 1.01, and neither counts as a result.", "The remaining notes are on the crystal's structure and ground state.", "The crystal lies 10 meV per atom above another structure of this formula, one from OQMD in space group P2_1/m.", "The ground state's band edges weren't searched for again with spin–orbit coupling, so its gap with that may be too wide.", "In r²SCAN+rVV10, a gap as narrow as this crystal's is often half the real one, or less."]}, "run_times": {"this_property": ["r²SCAN+rVV10 relaxation in a fixed cell, 9 runs (24 atoms, 48 k-points): from 34 s (4 steps) to 2.2 min (6 steps) on 16 vCPUs, summing to 12 min.", "r²SCAN+rVV10 single point with band energies, 3 runs (24 atoms, 40 k-points): from 28 s to 41 s (both of those: bands at 23 k-points) on 16 vCPUs (Intel Xeon), summing to 1.8 min.", "Together these used 3.8 vCPU-hours."]}}